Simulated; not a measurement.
{"material": "amorphous SiO₂/largely crystalline HfO₂ with an oxide layer of 50% Nd and 50% U, at 3.6×10¹⁴ cations/cm²", "family": "thinner and thicker dipole layers between amorphous silica and largely crystalline hafnia", "design": {"dopant": "U", "codopant": "Nd", "share": 50, "cations": 4}, "added_cations_1e14_per_cm2": {"Nd": 1.81, "U": 1.81}, "method": "Learned potentials made this structure. NEP89 quenched the two films, and PET-MAD relaxed them, and then, with every mass set to 25 u, melted the middle of the stack at 5000 K, held it at 3200 K for 4.5 ps, cooled it to 1400 K in 9 ps and then to 100 K, and relaxed it. r²SCAN in our DFT code at 500 eV (PAW, Γ point, dipole correction) then relaxed it for up to 12 steps, towards 0.12 eV/Å. Atoms tagged 0 stayed where the potentials put them, and those tagged 2 moved as one body. The undoped stacks' and crystalline oxides' values were calculated beforehand in our DFT code, with the same PAW files. A threshold shift is the vacuum step of a blank, which is the same stack with a layer of HfO₂, less this stack's. The learned potential is poor for open 4f shells, so it melted La in place of Nd, and only the DFT relaxation tells the two apart. There Nd is trivalent, with its 4f electrons held in the core, so their levels are left out of the gap. The blank's layer has as many cations as this one. What HSE06 adds to the blank is taken from a blank with eight. No cell was tested for whether bonds still join the silica to the hafnia.", "check_against_measurements": "At this dose the method failed its check. With La, Al and Y, mean shifts from the blank were 0.165 V off, where predicting no shift gives 0.166, though the three came out in the measured order. From the stack with no layer, which wasn't the check's zero, they were 0.05 V off. The measured values were interpolated or scaled from other doses, and the other elements and quantities are unchecked at this one. No measured shift was compared for Nd. No measured shift was compared for U.", "limits": "There is no silicon channel, gate metal or fixed charge, and the layer was put at the interface by hand. The potentials have no explicit long-range electrostatics. PET-MAD's energies favour large dipoles more than r²SCAN's do, so it probably exaggerates differences between layers. The slab's free faces can set its gap. The melt's height is fixed by an assumed volume for each oxide, which the added thickness mostly repeats.", "note": "This is one small glass. Its step scatters from glass to glass by 0.6 to 1.2 V, depending on the layer, so only the mean of many is a prediction. A state's shares are as our DFT code divides it among the atoms, and another division would give other shares.", "caution": "Some of these results are doubtful; see the notes after them.", "zero_of_the_shifts": "The blank only adds HfO₂ to HfO₂, which should shift nothing, yet its vacuum step lies 0.21 ± 0.05 V from that of the stack with no layer, for an unknown cause. So the zero of these shifts is unsure by about that much, and those from the blank were mostly more negative than the measured ones.", "threshold_shift_of_all_cells_V": {"mean": -0.228, "standard_error": 0.063, "cells": 125, "mean_from_the_stack_with_no_layer": -0.016}, "r2SCAN": {"vacuum_step_hafnia_less_silica_eV": -0.832, "slab_gap_eV": 1.49, "highest_filled_state_shares": {"Si": 0.0, "O": 0.94, "Hf": 0.04, "Nd": 0.0, "U": 0.01}, "lowest_empty_state_shares": {"Si": 0.0, "O": 0.11, "Hf": 0.01, "Nd": 0.0, "U": 0.88}, "threshold_shift_V": -0.611, "largest_force_left_eV_per_angstrom": 1.35, "dopants": {"Nd": {"effective_coordination_number": 6.1, "oxygen_bond_angstrom": 2.417, "share_of_its_oxygens_on_Si": 0.25, "share_of_its_oxygens_on_Hf": 0.67}, "U": {"effective_coordination_number": 4.5, "oxygen_bond_angstrom": 2.017, "share_of_its_oxygens_on_Si": 0.1, "share_of_its_oxygens_on_Hf": 0.7}}, "Si_O_Si_bridges": 43, "oxygens_on_one_Si": 10, "O_O_bonds": 0}, "structure_from_the_learned_potentials": {"cell_angstrom": [10.5, 10.5, 28.0], "elements": "Si O O O O O O Si O Si O O Si O Si Si O O O O O O O Si O Si Si Si O Si O O Si O Si O O O Si Si O O O O O O Si Si O O O O O O Si Si O O O O O Si Si O O O O Si O Si O Si Hf O O Hf O O Hf Hf Hf O O Hf O O Hf O O O O O O Hf Hf O O Hf O O O O O O O O Hf O O Hf O O Hf Hf O O Hf O O O O O O Hf O Hf O O O Hf O O O Hf Hf Hf Hf O O O O O Hf Hf O O Nd O U U O Nd O O O O O", "tags": "1110101010101110100110010101011000111110100101100001110011010011010000012111122211122211212122121112111211122212212212112221211112122121212122221111111111111", "positions_angstrom": [[8.263, 3.404, 11.501], [0.422, 9.22, 11.545], [1.186, 3.07, 15.096], [4.388, 4.452, 6.002], [2.79, 8.019, 11.826], [7.135, 4.186, 5.935], [1.821, 2.058, 11.714], [8.097, 5.47, 6.31], [4.976, 7.168, 18.589], [2.338, 1.19, 5.746], [6.283, 1.368, 9.741], [5.652, 2.505, 7.379], [5.788, 7.412, 9.494], [7.102, 6.51, 9.795], [9.634, 8.261, 11.123], [0.326, 8.301, 8.371], [5.624, 8.094, 12.374], [5.387, 7.601, 7.979], [7.51, 8.94, 6.913], [8.194, 8.768, 11.728], [3.543, 1.458, 15.534], [2.685, 3.723, 7.714], [7.8, 0.941, 7.503], [10.281, 3.47, 15.918], [9.202, 10.196, 5.357], [6.02, 1.47, 11.344], [0.176, 9.542, 5.689], [1.892, 1.606, 15.41], [9.549, 5.746, 5.609], [3.114, 1.396, 11.019], [9.932, 6.897, 11.881], [5.148, 8.707, 5.717], [6.307, 1.23, 8.151], [0.181, 9.492, 7.303], [4.227, 7.255, 11.886], [3.676, 4.02, 14.754], [9.61, 8.233, 9.48], [4.552, 6.836, 10.355], [7.372, 5.109, 9.029], [5.132, 10.328, 5.974], [9.505, 4.602, 15.044], [1.743, 5.409, 5.774], [5.978, 4.854, 8.216], [2.833, 10.322, 10.917], [0.517, 6.892, 7.581], [3.4, 1.884, 9.493], [0.641, 2.948, 11.004], [0.481, 6.482, 6.007], [0.49, 7.967, 5.221], [2.345, 2.781, 5.288], [3.814, 0.568, 5.428], [3.187, 7.713, 15.33], [1.65, 8.538, 9.339], [8.481, 4.546, 12.592], [2.765, 4.144, 6.144], [6.256, 7.944, 6.649], [7.84, 3.979, 10.036], [6.495, 1.732, 16.872], [8.501, 5.274, 7.885], [7.006, 2.53, 11.983], [6.557, 0.323, 5.311], [7.849, 10.387, 6.242], [6.626, 9.096, 11.502], [9.979, 9.034, 17.077], [1.267, 0.123, 5.116], [0.972, 2.752, 9.4], [5.297, 0.058, 7.599], [2.272, 2.344, 8.459], [1.971, 1.234, 7.33], [5.749, 4.013, 6.825], [7.004, 6.656, 6.03], [1.912, 9.015, 10.877], [10.142, 2.113, 22.448], [8.814, 9.423, 14.696], [6.989, 3.757, 19.214], [1.073, 5.695, 18.5], [1.896, 3.895, 19.269], [3.744, 3.862, 22.875], [2.301, 7.36, 21.353], [4.892, 5.61, 22.441], [5.07, 2.89, 15.967], [2.187, 7.394, 19.147], [4.816, 0.233, 19.149], [10.14, 5.612, 22.457], [6.142, 5.611, 20.856], [6.184, 0.36, 22.822], [0.824, 2.194, 18.732], [0.057, 6.42, 16.948], [8.992, 7.363, 22.884], [7.844, 5.678, 17.214], [8.995, 0.369, 22.883], [2.11, 0.449, 19.252], [8.993, 3.861, 22.878], [4.89, 9.108, 22.447], [0.622, 9.336, 18.772], [0.891, 9.106, 20.872], [9.596, 2.473, 11.254], [10.241, 5.411, 13.113], [1.28, 6.264, 14.184], [0.935, 3.864, 22.821], [7.414, 7.323, 19.226], [6.489, 3.473, 14.721], [10.068, 0.596, 18.734], [3.419, 9.109, 21.059], [10.16, 7.487, 19.216], [7.32, 8.637, 17.028], [7.331, 5.093, 15.315], [8.671, 2.114, 21.059], [0.935, 0.362, 22.821], [7.557, 7.362, 21.35], [1.28, 0.321, 14.689], [3.743, 7.36, 22.874], [10.142, 9.112, 22.459], [6.319, 5.557, 18.578], [8.67, 9.114, 21.072], [3.416, 5.611, 21.058], [6.062, 9.056, 18.683], [0.898, 2.111, 20.866], [0.109, 3.806, 17.522], [7.313, 0.268, 19.103], [0.89, 5.615, 20.87], [3.422, 2.109, 21.065], [6.184, 3.867, 22.822], [5.999, 1.912, 18.822], [3.744, 0.358, 22.878], [3.362, 7.692, 17.512], [4.255, 2.386, 17.906], [6.064, 9.768, 14.807], [5.904, 6.572, 15.007], [7.558, 0.364, 21.355], [4.623, 9.301, 17.193], [8.669, 5.614, 21.068], [6.183, 7.357, 22.817], [8.94, 7.366, 17.689], [7.555, 3.864, 21.35], [3.458, 0.457, 17.646], [4.89, 2.111, 22.454], [5.524, 4.675, 16.894], [6.144, 2.117, 20.871], [1.65, 1.506, 17.05], [0.934, 7.363, 22.831], [6.144, 9.107, 20.864], [2.306, 3.86, 21.349], [2.307, 0.36, 21.351], [6.181, 8.912, 9.98], [4.488, 1.768, 11.767], [0.657, 8.682, 15.001], [6.38, 0.062, 12.034], [7.116, 8.317, 14.664], [3.297, 5.841, 14.878], [9.388, 2.166, 15.961], [8.46, 0.4, 16.749], [8.391, 6.822, 14.476], [4.047, 6.052, 12.901], [0.732, 4.38, 11.751], [2.677, 5.804, 17.075], [2.056, 9.278, 17.275]]}, "structure_after_r2SCAN": {"cell_angstrom": [10.5, 10.5, 28.0], "elements": "Si O O O O O O Si O Si O O Si O Si Si O O O O O O O Si O Si Si Si O Si O O Si O Si O O O Si Si O O O O O O Si Si O O O O O O Si Si O O O O O Si Si O O O O Si O Si O Si Hf O O Hf O O Hf Hf Hf O O Hf O O Hf O O O O O O Hf Hf O O Hf O O O O O O O O Hf O O Hf O O Hf Hf O O Hf O O O O O O Hf O Hf O O O Hf O O O Hf Hf Hf Hf O O O O O Hf Hf O O Nd O U U O Nd O O O O O", "tags": "1110101010101110100110010101011000111110100101100001110011010011010000012111122211122211212122121112111211122212212212112221211112122121212122221111111111111", "positions_angstrom": [[8.307, 3.444, 11.528], [0.503, 9.242, 11.444], [2.424, 2.765, 14.806], [4.388, 4.452, 6.002], [2.799, 7.94, 11.927], [7.135, 4.186, 5.935], [1.771, 1.814, 11.625], [8.097, 5.47, 6.31], [6.139, 6.536, 18.081], [2.338, 1.19, 5.746], [6.28, 1.399, 9.731], [5.652, 2.505, 7.379], [5.802, 7.506, 9.502], [7.07, 6.537, 9.803], [9.713, 8.247, 11.115], [0.326, 8.301, 8.371], [5.556, 8.134, 12.365], [5.387, 7.601, 7.979], [7.51, 8.94, 6.913], [8.244, 8.631, 11.789], [4.718, 1.006, 15.077], [2.685, 3.723, 7.714], [7.8, 0.941, 7.503], [11.34, 2.858, 15.524], [9.202, 10.196, 5.357], [6.051, 1.481, 11.336], [0.176, 9.542, 5.689], [3.084, 1.193, 14.984], [9.549, 5.746, 5.609], [3.149, 1.262, 10.972], [10.099, 6.893, 11.874], [5.148, 8.707, 5.717], [6.307, 1.23, 8.151], [0.181, 9.492, 7.303], [4.287, 7.19, 11.865], [4.901, 3.641, 14.404], [9.615, 8.227, 9.479], [4.507, 6.976, 10.292], [7.372, 5.146, 9.04], [5.132, 10.328, 5.974], [10.48, 3.89, 14.594], [1.743, 5.409, 5.774], [5.978, 4.854, 8.216], [2.992, 10.173, 10.746], [0.517, 6.892, 7.581], [3.41, 1.924, 9.502], [0.643, 2.774, 10.918], [0.481, 6.482, 6.007], [0.49, 7.967, 5.221], [2.345, 2.781, 5.288], [3.814, 0.568, 5.428], [3.994, 6.961, 14.948], [1.697, 8.418, 9.308], [8.699, 4.57, 12.641], [2.765, 4.144, 6.144], [6.256, 7.944, 6.649], [7.97, 4.109, 10.082], [7.654, 1.09, 16.483], [8.501, 5.274, 7.885], [6.924, 2.696, 11.888], [6.557, 0.323, 5.311], [7.849, 10.387, 6.242], [6.661, 9.103, 11.62], [11.166, 8.416, 16.613], [1.267, 0.123, 5.116], [0.902, 2.615, 9.317], [5.297, 0.058, 7.599], [2.272, 2.344, 8.459], [1.971, 1.234, 7.33], [5.749, 4.013, 6.825], [7.004, 6.656, 6.03], [1.993, 8.922, 10.831], [11.314, 1.474, 22.007], [9.954, 9.009, 14.34], [8.149, 3.116, 18.792], [2.197, 5.072, 18.135], [3.038, 3.259, 18.828], [4.916, 3.222, 22.434], [3.473, 6.721, 20.912], [6.064, 4.97, 22.0], [6.218, 2.344, 15.614], [3.358, 6.783, 18.652], [5.965, -0.42, 18.692], [11.312, 4.973, 22.015], [7.314, 4.972, 20.415], [7.356, -0.28, 22.381], [1.974, 1.565, 18.301], [1.259, 5.658, 16.511], [10.164, 6.724, 22.442], [9.033, 5.002, 16.864], [10.167, -0.27, 22.442], [3.276, -0.188, 18.795], [10.165, 3.221, 22.437], [6.063, 8.468, 22.005], [1.805, 8.67, 18.316], [2.063, 8.466, 20.43], [9.583, 2.433, 11.276], [10.633, 5.308, 12.958], [1.864, 5.983, 13.788], [2.107, 3.224, 22.38], [8.591, 6.723, 18.764], [7.722, 2.771, 14.465], [11.242, -0.059, 18.289], [4.591, 8.47, 20.618], [11.322, 6.814, 18.705], [8.486, 8.121, 16.609], [8.272, 4.558, 14.981], [9.843, 1.474, 20.618], [2.107, -0.277, 22.38], [8.729, 6.723, 20.908], [2.501, 0.008, 14.093], [4.916, 6.721, 22.432], [11.314, 8.472, 22.017], [7.509, 4.947, 18.19], [9.842, 8.475, 20.631], [4.588, 4.971, 20.616], [7.207, 8.412, 18.236], [2.07, 1.472, 20.424], [1.113, 3.124, 17.155], [8.476, -0.362, 18.691], [2.062, 4.976, 20.428], [4.594, 1.47, 20.623], [7.357, 3.228, 22.38], [7.154, 1.276, 18.407], [4.916, -0.281, 22.436], [4.522, 7.036, 16.967], [5.412, 1.781, 17.519], [7.202, 9.305, 14.286], [7.135, 6.221, 14.563], [8.73, -0.276, 20.914], [5.764, 8.665, 16.718], [9.841, 4.974, 20.627], [7.356, 6.718, 22.376], [10.112, 6.711, 17.129], [8.727, 3.224, 20.908], [4.624, -0.163, 17.198], [6.062, 1.471, 22.012], [6.732, 4.137, 16.473], [7.316, 1.478, 20.43], [2.832, 0.94, 16.597], [2.106, 6.723, 22.39], [7.317, 8.467, 20.423], [3.478, 3.221, 20.907], [3.479, -0.28, 20.909], [6.275, 8.955, 10.053], [4.494, 1.642, 11.782], [1.852, 8.428, 14.579], [6.575, 0.129, 12.026], [8.311, 7.853, 14.307], [3.548, 5.025, 14.461], [10.76, 1.389, 15.417], [9.63, -0.174, 16.454], [9.696, 6.352, 14.68], [4.298, 5.788, 12.603], [0.906, 4.244, 11.508], [3.809, 5.055, 16.639], [3.224, 8.694, 16.796]]}, "notes_on_the_results": {"known_limit": "Where our DFT code holds a lanthanide's 4f shell in the core, it uses pslibrary's PAW files with an added f projector. That projector was set by agreement with VASP, so a repeat in VASP isn't wholly independent. "}, "run_times": ["melt and quench of 2 cells with the learned potential PET-MAD, 64 runs (157 atoms): 1,991 to 5,179 s each on 4 vCPUs (AMD EPYC, Intel Xeon).", "r²SCAN relaxation in our DFT code, 126 runs (157 atoms): 367 to 2,082 s each on 16 vCPUs (AMD EPYC, Intel Xeon).", "HSE06 single point in our DFT code, 4 runs (157 atoms): 545 to 947 s each on 16 vCPUs (AMD EPYC)."]}